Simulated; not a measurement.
{"formula": "Ge3Sb4O12", "space_group": "I-43d", "property": "surface energy and band edges", "of": {"face": "(1 0 0)", "termination": "half a plane of Ge, with 2 O at 0.36 Å beneath it as cut"}, "method": {"name": "r²SCAN on a slab, with HSE06 for the band edges that are marked so", "program": "dft", "known_error": "In our tests on ten faces, ionisation energies were on average 0.4 eV off in HSE06 and 0.8 in r²SCAN, and up to 1.1 and 1.7 too low (MgO), and seven faces' affinities 0.3 and 0.4 eV off on average, and up to 0.9 and 1.2; the surface energy is untested."}, "notes": ["The band edges are the crystal's own, and leave out the face's states in the gap.", "The cut leaves half of one plane on each side, and a face that ends in a whole plane can have very different values.", "The slab is bare and stoichiometric. A learned potential (PET-OMat) chose its cut and starting positions, from which r²SCAN relaxed it, with its middle held. A reconstruction may have been missed.", "The values leave out spin–orbit coupling.", "The remaining notes are on the crystal's structure and ground state.", "The gap in r²SCAN is typically 20 to 30% too narrow, by our tests."], "caution": "Some of these results are doubtful; see the notes after them.", "values": {"surface_energy_J_per_m2": 0.93, "ionisation_energy_eV": 6.65, "electron_affinity_eV": 2.65, "ionisation_energy_hse06_eV": 7.14, "electron_affinity_hse06_eV": 2.33, "gap_at_face_eV": 2.64, "filled_surface_states_above_valence_top_eV": 0.6, "empty_surface_states_below_conduction_bottom_eV": 0.76, "tensile_surface_stress_averaged_over_directions_N_per_m": -0.5, "outer_atoms_move_out_from_slab_middle_A": {"Ge": -0.74}}, "structure": {"cell": {"a": 10.553}, "sites": [["Ge", "12a", 0.375, 0, 0.25], ["Sb", "16c", 0.0979, 0.0979, 0.0979], ["O", "48e", 0.0337, 0.1189, 0.6786]], "relaxed_in": "r²SCAN", "starting_structure": "a calculated one from the Materials Project", "slab": {"atoms": 114, "thickness_A": 15.8, "surface_cell": {"a": 10.55, "b": 10.55, "gamma": 90.0}}}, "ground_state": {"method": "r²SCAN", "program": "dft", "energy_above_hull_meV_per_atom": 8, "magnetic_order": "none"}, "notes_on_the_results": {"notes": ["Relaxing forms new Ge–O bonds of 1.74 Å in place of severed ones.", "It moves Ge atoms by up to 2.7 Å, so the values are of a face that has rearranged, and may no longer end as it was cut.", "The face's states suggest that broken Ge–O bonds are left dangling, and a face that rebonds can have a far lower energy and other band edges.", "The surface stress isn't converged with thickness: a thinner slab gives -0.7 N/m.", "The cut breaks 3.6 Ge–O (1.75 Å) and 3.6 Sb–O (2.01 Å) bonds per nm², besides 3.6 Sb–O (2.73 Å) contacts, for the two new faces together."]}, "run_times": {"this_property": ["The learned potential PET-OMat, first guess at the structure, which DFT may not use (38 atoms): 11 s on 4 vCPUs (AMD EPYC).", "The learned potential PET-OMat, screening and relaxations of candidate slabs, 6 runs: from 12 s (at most 128 atoms) to 10 min (at most 200 atoms, 5 faces) on 16 vCPUs, summing to 28 min.", "r²SCAN relaxation in a fixed cell (76 atoms, 4 k-points, cell with vacuum, 7 steps): 2.9 min on 4 vCPUs (Intel Xeon 6975P-C).", "r²SCAN single point (76 atoms, 9 k-points, cell with vacuum): 58 s on 16 vCPUs (AMD EPYC).", "r²SCAN single point (38 atoms, 36 k-points): 53 s on 4 vCPUs (AMD EPYC).", "r²SCAN relaxation in a fixed cell, 3 runs (4 k-points, cell with vacuum): from 93 s (114 atoms, 8 steps) to 2.5 min (76 atoms, 11 steps) on 16 vCPUs, summing to 6.0 min.", "r²SCAN single point, 13 runs: from 23 s (76 atoms, 4 k-points, cell with vacuum) to 26 min (190 atoms, 24 k-points, cell with vacuum) on 16 vCPUs, summing to 73 min.", "r²SCAN single point, 3 runs (38 atoms): from 55 s (32 k-points) to 66 s (36 k-points) on 4 vCPUs (Intel Xeon), summing to 3.1 min.", "r²SCAN single point, 2 runs (228 atoms, 24 k-points, cell with vacuum): 22 to 29 min each on 32 vCPUs (Intel Xeon).", "r²SCAN single point with band energies, 2 runs (114 atoms, cell with vacuum): 2.6 min (4 k-points, bands at 12 k-points) and 3.7 min (9 k-points, bands at 14 k-points) on 16 vCPUs (Intel Xeon).", "r²SCAN single point with band energies, 2 runs (38 atoms, bands at 1 k-point): 22 s (2×2×2 k-mesh) and 35 s (3×3×3 k-mesh) on 4 vCPUs (Intel Xeon).", "HSE06 single point with band energies (38 atoms, 2×2×2 k-mesh, bands at 2 k-points): 95 s on 16 vCPUs (Intel Xeon).", "HSE06 single point, 2 runs (76 atoms, 4 k-points, cell with vacuum): 3.8 to 7.3 min each on 16 vCPUs (Intel Xeon).", "Together these used 62 vCPU-hours.", "These runs were for 6 cuts of its faces together."]}}